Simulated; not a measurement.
{"formula": "C8H13NO3S", "space_group": "P2_1", "property": "Bader charges", "method": {"name": "r²SCAN+rVV10, with Bader's analysis of the density", "program": "our DFT code", "known_error": "In our tests on over 100 crystals, our DFT code's and VASP's mean charges of an element differed by 0.01 e in the median, and by about 0.3 e at most, in perchlorates, where our DFT code's match a calculation with all the electrons."}, "notes": ["Sites are numbered by element in the order of the structure's list, and are given only where an element's atoms differ by 0.05 e or more.", "A Bader charge is not an oxidation state: in a salt it's usually smaller, and in an alloy it also counts how the atoms share the space.", "Our own script averages the atoms' charges, and gives any maximum of the density on a bond between two like atoms of a non-metal or metalloid to those atoms.", "The remaining notes are on the crystal's structure and ground state.", "In a crystal of molecules, the gap in r²SCAN+rVV10 was typically 35 to 45% narrower than by G₀W₀ in our tests."], "structure": {"cell": {"a": 5.041, "b": 17.544, "c": 5.69, "beta": 107.53}, "sites": [["C", "2a", 0.0595, 0, 0.157], ["C", "2a", 0.1032, 0.0101, 0.8998], ["C", "2a", 0.135, 0.4567, 0.2315], ["C", "2a", 0.1394, 0.6243, 0.2789], ["C", "2a", 0.2116, 0.7991, 0.6301], ["C", "2a", 0.3448, 0.7377, 0.5152], ["C", "2a", 0.4418, 0.193, 0.2867], ["C", "2a", 0.4586, 0.7726, 0.3217], ["H", "2a", 0.0536, 0.5471, 0.7939], ["H", "2a", 0.057, 0.8305, 0.4879], ["H", "2a", 0.1116, 0.7742, 0.7575], ["H", "2a", 0.2452, 0.9854, 0.3065], ["H", "2a", 0.2729, 0.1024, 0.7551], ["H", "2a", 0.2987, 0.9824, 0.9017], ["H", "2a", 0.2886, 0.7979, 0.1758], ["H", "2a", 0.2912, 0.2326, 0.1704], ["H", "2a", 0.3299, 0.152, 0.365], ["H", "2a", 0.3712, 0.839, 0.7315], ["H", "2a", 0.3992, 0.3185, 0.5936], ["H", "2a", 0.4312, 0.2315, 0.7573], ["H", "2a", 0.4562, 0.6631, 0.8308], ["O", "2a", 0.1054, 0.6874, 0.3969], ["O", "2a", 0.2552, 0.4449, 0.4444], ["O", "2a", 0.3536, 0.603, 0.2387], ["N", "2a", 0.1008, 0.084, 0.7958], ["S", "2a", 0.1759, 0.4191, 0.9521]], "relaxed_in": "r²SCAN+rVV10", "starting_structure": "a measured one from the Crystallography Open Database"}, "values": {"mean_charges_e": {"C": 0.49, "H": 0.08, "O": -1.21, "N": -1.3, "S": 0.03}, "charges_of_unlike_sites_e": {"C1": -0.09, "C2": 0.45, "C3": 1.01, "C4": 2.16, "C5": -0.01, "C6": 0.44, "C7": -0.02, "C8": -0.03, "H1": 0.08, "H2": 0.03, "H3": 0.01, "H4": 0.09, "H5": 0.51, "H6": 0.1, "H7": 0.02, "H8": 0.02, "H9": 0.03, "H10": 0.01, "H11": 0.05, "H12": 0.03, "H13": 0.03, "O1": -1.15, "O2": -1.21, "O3": -1.28}, "mean_basin_volumes_Å3": {"C": 7.8, "H": 6.4, "O": 16.6, "N": 14.0, "S": 27.3}}, "ground_state": {"method": "r²SCAN+rVV10", "program": "our DFT code", "energy_above_hull_meV_per_atom": 159, "magnetic_order": "none"}, "notes_on_the_results": {"notes": ["The remaining notes are on the crystal's structure and ground state.", "Its volume ends 6% smaller than in the measured structure from which it began. The calculation leaves out thermal and zero-point expansion."]}, "run_times": {"this_property": ["Our DFT code, r²SCAN+rVV10 single point with Bader charges (52 atoms, 96 k-points): 43 s on 16 vCPUs (Intel Xeon)."]}}